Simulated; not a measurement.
{"formula": "Nb4Fe4Si7", "space_group": "I4/mmm", "property": "plasma frequency and Fermi velocity", "method": {"name": "r²SCAN", "program": "The DFT code and BoltzTraP2 26.3.1", "known_error": "In our tests on 28 metals, its plasma frequencies missed the measured ones by 13% in the median and were mostly too high, most of all in the magnets Fe and FeSn, at 1.7 and 2.6 times the measured."}, "notes": ["BoltzTraP2 interpolated the bands from 1733 irreducible k-points. The sums over the Fermi surface are at 300 K, without spin–orbit coupling. The plasma frequency is Drude's, unscreened. All electrons are taken to have one mean free path λ, which isn't calculated. Correlations that make electrons heavier are left out.", "These are the figures of the magnetic order that is given, and can change much with that order.", "The remaining notes are on the crystal's structure and ground state.", "r²SCAN can give a metal moments that are too large, or that the real one lacks, and can choose the wrong order."], "values": {"plasma_frequency_eV": 2.15, "rms_fermi_velocity_1e5_m_per_s": 2.16, "resistivity_times_mean_free_path_1e-16_ohm_m2": 25.3, "lowest_plasma_frequency_eV": 2.04, "highest_plasma_frequency_eV": 2.36, "resistivity_times_mean_free_path_along_best_axis_1e-16_ohm_m2": 22.6, "resistivity_times_mean_free_path_along_worst_axis_1e-16_ohm_m2": 26.8}, "structure": {"cell": {"a": 12.736, "c": 4.887}, "sites": [["Nb", "8h", 0.366, 0.366, 0], ["Nb", "8i", 0.19, 0, 0], ["Fe", "16k", 0.1491, 0.6491, 0.25], ["Si", "4e", 0, 0, 0.2501], ["Si", "8h", 0.2076, 0.2076, 0], ["Si", "8i", 0.4067, 0, 0], ["Si", "8j", 0.2062, 0.5, 0]], "relaxed_in": "r²SCAN", "starting_structure": "a calculated one from the Materials Project"}, "ground_state": {"method": "r²SCAN", "program": "dft", "energy_above_hull_meV_per_atom": 0, "magnetic_order": "antiferromagnetic"}, "notes_on_the_results": {"notes": ["The plasma frequency is 2.04 eV in the ab plane and 2.36 along c, with a root mean square of 2.15.", "The resistivity times λ is 26.8 × 10⁻¹⁶ Ω m² in the ab plane and 22.6 along c, with a harmonic mean of 25.3."]}, "run_times": {"this_property": ["r²SCAN single point with band energies, 15 runs (30 atoms, 320 k-points, spin-polarised): from 69 s (bands at 44 k-points) to 2.9 min (bands at 320 k-points) on 16 vCPUs (AMD EPYC), summing to 34 min.", "BoltzTraP2, band interpolation and Boltzmann transport, 5 runs (30 atoms): from 4 s (22 bands, 44 irreducible k-points) to 30 s (24 bands, 1,733 irreducible k-points) on 4 vCPUs, summing to 51 s.", "Together these used 9.1 vCPU-hours."]}}